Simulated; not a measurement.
{"formula": "Li3Sb", "space_group": "P6_3/mmc", "property": "band gap", "method": {"name": "HSE06, without phonons or spin–orbit coupling, but for the values that name the coupling", "program": "dft"}, "notes": ["The change that spin–orbit coupling makes to the gap is from HSE06 made self-consistent with it.", "In our tests on 16 gaps under 4 eV, HSE06 with the coupling was 0.2 eV narrower than measured on average, and it can be 1 eV narrower in an ionic crystal."], "structure": {"cell": {"a": 4.679, "c": 8.329}, "sites": [["Li", "2b", 0, 0, 0.25], ["Li", "4f", "1/3", "2/3", 0.5877], ["Sb", "2c", "1/3", "2/3", 0.25]], "relaxed_in": "r²SCAN", "starting_structure": "a measured one from the Crystallography Open Database"}, "values": {"band_gap_eV": 0.95, "gap_type": "indirect", "valence_top_at": "Γ", "conduction_bottom_at": "K", "least_direct_gap_eV": 2.43, "least_direct_gap_at": "Γ", "band_gap_with_spin_orbit_eV": 0.73, "least_direct_gap_with_spin_orbit_eV": 2.22}, "measured": ["Measured: band gap 1.0 eV (hexagonal, n-type photocathode).", "Measured: band gap 1.0 eV (α, Na3As type, thermal gap, approximate).", "Measured on Li3Sb (Fm-3m): smallest direct gap 3.1 eV (film, optical)."], "ground_state": {"method": "r²SCAN", "program": "dft", "energy_above_hull_meV_per_atom": 0, "band_gap_eV": 0.86, "band_gap_with_spin_orbit_eV": 0.66, "magnetic_order": "none"}, "notes_on_the_results": {"on_the_method": {"known_error": "In our tests on 27 semiconductors to which it gave under 1 eV, HSE06 missed the measured gap by 0.2 eV on average."}}, "run_times": {"this_property": ["HSE06 single point with band energies, 2 runs (8 atoms, bands at 1 k-point): 7 s (32 k-points) and 13 s (144 k-points) on 16 vCPUs (AMD EPYC).", "HSE06+SOC single point with band energies (8 atoms, 32 k-points, bands at 1 k-point): 31 s on 16 vCPUs (AMD EPYC).", "Together these used 14 vCPU-minutes."]}}